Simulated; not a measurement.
{"formula": "Tm8CoIn3", "space_group": "P6_3mc", "property": "magnetic ground state among collinear orders", "method": {"name": "r²SCAN", "program": "our DFT code", "known_error": "On metals of V to Ni other than oxides and halides in our tests, it told rightly whether a magnet has a net moment or is an antiferromagnet in 82 of 96, made strong magnets' net moments 14% too large on average, and gave moments to 13 of 22 that have no magnetic order. Its competing phases and elements may have used any of our builds. Put on one zero, their energies agreed within 0.13 meV per atom in nine of ten, but about one magnetic run in fifty ended in another state."}, "notes": ["The moments are spins alone, and a site's is that within a sphere whose radius is about 0.4 of its atom's shortest bond.", "A label such as Tm4 counts that element's sites, in the structure's order.", "Tm is calculated as trivalent, with its 4f electrons held in the core, so their moment and levels are left out. Its PAW file is pslibrary's, regenerated with an added f projector that was set by agreement with VASP.", "Plain r²SCAN's moments in the antiferromagnetic metals that we tested were about right where the measured ones are large, but 1 to 2 μB too high where those are about 2 μB or less. Plain r²SCAN also gives moments, small or large, to many metals that have no magnetic order."], "caution": "Some of these results are doubtful; see the notes after them.", "values": {"magnetic_order_without_4f_moments": "antiferromagnetic", "kind_of_order_is_decided_in_this_method": false, "net_moment_without_4f_moments_μB_per_formula_unit": 0.0, "site_moments_without_4f_moments_μB": {"Tm4": [0.03, -0.03], "Co": [0.59, -0.59]}, "list_of_orders": [{"order": "the ground state's order (spins opposed in half of the Co–Co pairs at 6.80 Å)", "energy_meV_per_magnetic_atom": -1.7}, {"order": "spins opposed in all of the Co–Co pairs at 6.80 Å", "energy_meV_per_magnetic_atom": -1.2}, {"order": "spins opposed in 2/3 of the Co–Co pairs at 6.80 Å", "energy_meV_per_magnetic_atom": -0.5}, {"order": "parallel spins on Co", "energy_meV_per_magnetic_atom": 0}]}, "structure": {"cell": {"a": 10.145, "c": 6.904}, "sites": [["Tm", "2a", 0, 0, 0], ["Tm", "2b", "1/3", "2/3", 0.0973], ["Tm", "6c", 0.1786, 0.8214, 0.7801], ["Tm", "6c", 0.4646, 0.5354, 0.4885], ["Co", "2b", "1/3", "2/3", 0.7123], ["In", "6c", 0.163, 0.837, 0.2397]], "relaxed_in": "r²SCAN", "starting_structure": "a calculated one from the Materials Project"}, "ground_state": {"method": "r²SCAN", "program": "our DFT code", "energy_above_hull_meV_per_atom": 0}, "notes_on_the_results": {"notes": ["By their coarse meshes of k-points, the list's energies can be several meV off.", "The magnetic order is undecided, since the lowest states are too close to rank with confidence. The values are for one of them. Spins are opposed in half of the Co–Co pairs at 6.80 Å and in all at 6.90 Å. The spins form (001) layers 3.5 Å apart, two up and two down. DFT often gives a metal weak moments, outside its 4f shells, that the real one lacks, so this one's may not be real.", "This is the lowest state found from six collinear starts. The list's distances and energies, per Co, are from rougher runs with fewer k-points, on the structure relaxed from parallel spins. With the full k-points, and relaxed only where that promised a gain, this state lies 1.8 meV per Co below the state whose large Co spins are parallel. Relaxing this order promised next to no gain, so its structure is the one to which the parallel start relaxed. The list leaves out further states, from +0.3 up."]}}